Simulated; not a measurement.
{"formula": "V2Rh6Pt", "space_group": "C2/m", "property": "plasma frequency and Fermi velocity", "method": {"name": "r²SCAN", "program": "The DFT code and BoltzTraP2 26.3.1", "known_error": "In our tests on 28 metals, its plasma frequencies missed the measured ones by 13% in the median and were mostly too high, most of all in the magnets Fe and FeSn, at 1.7 and 2.6 times the measured."}, "notes": ["BoltzTraP2 interpolated the bands from 10226 irreducible k-points. The sums over the Fermi surface are at 300 K, without spin–orbit coupling. The plasma frequency is Drude's, unscreened. All electrons are taken to have one mean free path λ, which isn't calculated. Correlations that make electrons heavier are left out."], "structure": {"cell": {"a": 8.428, "b": 3.839, "c": 8.008, "beta": 107.96}, "sites": [["V", "4i", 0.3298, 0, 0.7751], ["Rh", "4i", 0.0022, 0, 0.6678], ["Rh", "4i", 0.3324, 0, 0.449], ["Rh", "4i", 0.3352, 0, 0.1123], ["Pt", "2a", 0, 0, 0]], "relaxed_in": "r²SCAN", "starting_structure": "a calculated one from the Alexandria database"}, "values": {"plasma_frequency_eV": 3.42, "rms_fermi_velocity_1e5_m_per_s": 2.35, "resistivity_times_mean_free_path_1e-16_ohm_m2": 10.9, "lowest_plasma_frequency_eV": 3.14, "highest_plasma_frequency_eV": 3.63, "resistivity_times_mean_free_path_along_best_axis_1e-16_ohm_m2": 9.47, "resistivity_times_mean_free_path_along_worst_axis_1e-16_ohm_m2": 13.3}, "ground_state": {"method": "r²SCAN", "program": "dft", "energy_above_hull_meV_per_atom": 77, "magnetic_order": "none"}, "notes_on_the_results": {"notes": ["The plasma frequency is 3.63 eV along b, 3.46 at 6° from [10−1] and 3.14 at 9° from [101], with a root mean square of 3.42. On their own k-mesh, these sums have 1.11 states per eV and atom at the Fermi level.", "The resistivity times λ is 9.47 × 10⁻¹⁶ Ω m² along b, 10.5 at 5° from [10−1] and 13.3 at 8° from [101], with a harmonic mean of 10.9."]}, "run_times": {"this_property": ["r²SCAN single point with band energies, 21 runs (9 atoms, 384 k-points): from 12 s (bands at 607 k-points) to 31 s (bands at 897 k-points) on 16 vCPUs, summing to 6.8 min.", "BoltzTraP2, band interpolation and Boltzmann transport, 3 runs (9 atoms, 9 bands): from 5 s (164 irreducible k-points) to 10 s (1,214 irreducible k-points) on 4 vCPUs (AMD EPYC), summing to 21 s.", "BoltzTraP2, band interpolation and Boltzmann transport, 2 runs (9 atoms, 9 bands): 41 s (3,588 irreducible k-points) and 5.8 min (10,226 irreducible k-points) on 32 vCPUs (AMD EPYC).", "Together these used 5.3 vCPU-hours."]}}